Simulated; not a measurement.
{"formula": "CuNbS3", "space_group": "Pnma", "property": "point defect", "of": {"defect": "P on S's site", "site": ["S", "4c", 0.277, 0.25, 0.3988]}, "method": {"name": "HSE06 supercell at one k-point, with the atoms held where r²SCAN left them after a search in PBEsol, and corrected for its size", "program": "VASP 6.6.1, with our DFT code for the band gap and the permittivities, and pydefect 0.10.1 for the correction"}, "notes": ["Charges from +3 to −1 were calculated, in a supercell of 60 atoms whose images lie 9.5 Å apart. There, at one mean-value k-point, away from Γ, VASP relaxed 16 defect structures with PBEsol, and then, with r²SCAN, the best at each charge that the defect held. A relaxation stops, often at its first step in the second functional, once it is predicted to gain under 4 meV more in the first or 8 meV in the second, and that gain is counted. One that runs out of steps may have up to 50 meV left. The size correction (after Kumagai and Oba) uses a static permittivity of 9 to 55 by axis, from our DFT code's perturbation theory with r²SCAN. That functional gives this crystal a direct gap of only 0.54 eV, so the permittivity is a rough one, from a coarse k-mesh that avoids the points of high symmetry. Of three sites it is on the one that is lowest at a charge of −1, by 0.05 and 0.16 eV in PBEsol. Its other charges were started only there, and on another site its levels may differ.", "Only the nearest neighbours are listed, so longer bonds may be left out.", "The remaining notes are on the crystal's structure and ground state.", "r²SCAN puts Cu's and Ag's filled d levels too high, so such a compound's gap is typically 0.6 to 1.1 eV too narrow, and can close."], "caution": "Some of these results are doubtful; see the notes after them.", "values": {"host_band_gap_eV": 1.01, "stable_charges": [0, -1], "transition_levels": [{"charges": "0/-1", "above_valence_band_eV": null, "below_conduction_band_eV": null}]}, "structure": {"cell": {"a": 9.542, "b": 3.512, "c": 11.926}, "sites": [["Cu", "4c", 0.2287, 0.25, 0.2132], ["Nb", "4c", 0.3944, 0.25, 0.8657], ["S", "4c", 0.277, 0.25, 0.3988], ["S", "4c", 0.4182, 0.25, 0.0986], ["S", "4c", 0.4157, 0.25, 0.6748]], "relaxed_in": "r²SCAN", "starting_structure": "a calculated one from the Open Quantum Materials Database"}, "ground_state": {"method": "r²SCAN", "program": "our DFT code", "energy_above_hull_meV_per_atom": 0, "magnetic_order": "none"}, "notes_on_the_results": {"notes": ["VASP then ran HSE06 on three of the defect's structures and on the perfect cell, with the atoms held. Those are the states that were stable in r²SCAN or might become so, and the hybrid hasn't tested any other charge. The valence-band top is the perfect cell's highest level, moved by r²SCAN's step from its k-point to the true top, and the gap of 1.0 eV is HSE06's by our DFT code.", "A carrier that is widely spread in r²SCAN isn't shown to be localised in the hybrid. In so small a cell its exchange with itself and the size correction then make its level too deep, so that isn't settled. In our tests such acceptors came out 0.15 to 0.35 eV deeper than measured.", "As the Fermi level rises through the gap, the defect's charge goes from 0 to −1. (0/−1) isn't settled, and came out 0.24 eV above the valence-band top and 0.78 eV below the conduction-band bottom. No positive state was found to be stable in the gap (though the crossing (+1/0) lies only 0.05 eV inside the valence band).", "Counting from the valence-band top, the study from r²SCAN's energies, in the same gap, has (0/−1) shallow, about 0.039 eV from the valence-band top by a hydrogen-like model.", "At a charge of −1, it has 1 Cu at 2.30 Å and 2 Nb at 2.41 Å, where S had 1 Cu at 2.26 Å and 2 Nb at 2.43 Å. At a charge of 0, with one unpaired electron and 56% of the atoms' spin on one Cu, one P and two S, it has 1 Cu at 2.29 Å and 2 Nb at 2.42 Å, where S had 1 Cu at 2.26 Å and 2 Nb at 2.43 Å."], "on_the_method": {"known_error": "Only two deep acceptors' levels were checked, which were 0.06 and 0.13 eV deeper than measured."}}, "run_times": {"this_property": ["Our DFT code, r²SCAN single point (20 atoms, 24 k-points): 18 s on 4 vCPUs (Intel Xeon).", "Our DFT code, HSE06 single point with band energies (20 atoms, 48 k-points, bands at 3 k-points): 2.5 min on 32 vCPUs (Intel Xeon).", "Our DFT code, r²SCAN single point with band energies (20 atoms, 48 k-points, bands at 4 k-points): 21 s on 4 vCPUs (Intel Xeon).", "Our DFT code, r²SCAN DFPT permittivity and Born charges with their ground state (20 atoms, 24 k-points): 5.8 min on 16 vCPUs (Intel Xeon).", "Our DFT code, r²SCAN DFPT Γ-point phonons with their ground state (20 atoms, 24 k-points): 45 min on 16 vCPUs (Intel Xeon).", "pydefect, finite-size charge corrections, 19 runs: 2 to 4 s each on 4 vCPUs, summing to 45 s.", "Its runs, timed or not, include those on the perfect crystal, and the semilocal search for the defect's structures."]}}